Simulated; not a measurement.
{"formula": "Lu2O3", "space_group": "Ia-3", "property": "refractive index and optical absorption", "method": {"name": "r²SCAN by independent particles, moved to HSE06's gap, without excitons, local fields, phonons or spin–orbit coupling", "program": "dft", "known_error": "In our tests on 54 crystals with direct gaps over 1.2 eV, it missed the refractive index measured below the gap by 3% on average, while Abbe numbers were about a quarter too high, and absorption near the edge was often only half the measured."}, "notes": ["r²SCAN puts lutetium's filled 4f level too high, so it may form the valence top here or mix into it, where a real crystal's doesn't.", "The remaining notes are on the crystal's structure and ground state.", "The gap in r²SCAN is typically 20 to 30% too narrow, by our tests."], "caution": "The crystal's structure or ground state is in some doubt; see the notes after the results.", "values": {"refractive_index_at_long_wavelengths": 1.93, "electronic_permittivity": 3.73, "refractive_index_at_589_nm": 1.96, "abbe_number": 48, "onset_of_direct_absorption_at_1_per_μm_eV": 5.39, "onset_above_band_gap_eV": 0.03, "onset_of_direct_absorption_at_10_per_μm_eV": 6.58, "direct_absorption_at_589_nm_per_μm": 0, "efficiency_of_an_ideal_solar_cell_0.5_μm_thick_by_direct_absorption_percent": 0.0}, "measured": ["The measured refractive index is about 1.91, for light of 1,060 nm, at room temperature, by the prism method, on a polycrystal (Kaminskii et al., Laser Physics Letters, 2008).", "An index that is measured with visible or near-infrared light lies above its long-wavelength limit, and the more so the nearer the light is to the gap.", "Measured: electronic permittivity 4.", "Measured: refractive index 1.9349 (at 589 nm).", "Measured: refractive index 1.9349 (single crystal, at 589.3 nm, small-prism refractometry).", "Measured: refractive index 1.927 (C, at 589 nm)."], "structure": {"cell": {"a": 10.358}, "sites": [["Lu", "8a", 0, 0, 0], ["Lu", "24d", 0.2831, 0, 0.25], ["O", "48e", 0.0975, 0.1417, 0.6298]], "relaxed_in": "r²SCAN", "starting_structure": "a calculated one from the Materials Project"}, "ground_state": {"method": "r²SCAN", "program": "dft", "energy_above_hull_meV_per_atom": 0, "magnetic_order": "none"}, "notes_on_the_results": {"notes": ["Every transition is moved up by 1.26 eV, which makes the least direct gap 5.36 eV, as in HSE06. That is also its band gap.", "The transition across r²SCAN's least direct gap, at Γ, is allowed: its Kane energy 2|p|²/m is 2.8 eV, as a mean over polarisations. That is summed over the 3 transitions within about 0.03 eV of the lowest.", "Up to 12 eV, the mean ε₂, smoothed, has a peak of 4.7 at 9.3 eV.", "The onsets share the error of HSE06's gap. In our tests on crystals other than halides to which it gave 4 to 6 eV, HSE06 missed 14 measured band gaps by 0.4 eV on average, nearly always too narrow, and 28 edges of absorption by as much, either way.", "The remaining notes are on the crystal's structure and ground state.", "Learned potentials relaxed some other structures of this formula and put them higher, and DFT didn't calculate them, so one may still be lower."]}, "run_times": {"this_property": ["HSE06 single point (40 atoms, 3×3×3 k-mesh): 1.8 min on 16 vCPUs (AMD EPYC).", "r²SCAN single point with independent-particle optics (40 atoms, 32 k-points, 199 empty bands): 14 min on 16 vCPUs (AMD EPYC).", "r²SCAN single point with independent-particle optics (40 atoms, 32 k-points, 1 k-point for the optics, 149 empty bands): 69 s on 4 vCPUs (Intel Xeon).", "Together these used 4.2 vCPU-hours."]}}